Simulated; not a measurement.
{"formula": "Tl2MnBr4", "space_group": "P2_1/m", "property": "orbital make-up of the electronic states", "method": {"name": "r²SCAN+U+rVV10 (U = 1.7 eV on Mn), with Löwdin's projections of the states", "program": "our DFT code", "known_error": "In our tests on eleven compounds of Cr to Ni, VASP's U, which acts on other orbitals than our DFT code's, gave the d states 1 to 9 points more of the valence edge, in one made the lowest empty state another band's, and moved the d states' centre up by up to 0.4 eV and the anion's p down by up to 0.6 in the five where those were compared, while another choice of orbitals often changes a share by 10 to 60% of itself."}, "notes": ["Our DFT code projects the states on free atoms' orbitals, made orthogonal by Löwdin's method, and our own script averages over energy, so counts and shares are approximate.", "A shell's centre is the mean energy of the middle 80% of its filled states, over all its element's atoms, and its marks are the means around their 10% and 90% points. Its count includes its share of the bonds, so a formally empty shell has one too.", "Energies are from the valence-band top, and states are counted down to −12 eV, or −17 for Tl 6s, Tl 6p and Br 4p. A shell may have gaps between its marks, so its centre is a mean and needn't be a level. Weight in a distant band can pull a mark far out, and the centre too.", "The U lowers the filled states of the shell that it acts on and raises the empty ones, so these figures depend on its size.", "The shares of the highest filled and the lowest empty state are means over any states that are degenerate with them. Those within 0.3 eV can differ, since a flatter band nearby can outweigh that state.", "The rest of the states lies in shells that aren't named, such as most elements' outer s, or in no orbital, as between the atoms. Most metals' empty p shells aren't projected on, so their neighbours' counts and shares take in part of that weight.", "These states are calculated without spin–orbit coupling, which would split Br 4p and Tl 6p.", "The remaining notes are on the crystal's structure and ground state.", "In our tests on five chlorides and bromides, the gap in r²SCAN with a U was up to 1.5 eV too narrow.", "With spin–orbit coupling a gap in r²SCAN+U+rVV10 is usually too narrow, so it needn't be nearer the real one than the gap without.", "r²SCAN+U+rVV10 can choose the wrong magnetic order, or give one to a crystal that really has none."], "values": {"filled_shells": {"Tl 6s": {"electrons_per_atom": 2.0, "centre_eV": -3.47, "lower_mark_eV": -4.7, "upper_mark_eV": -0.5}, "Tl 6p": {"electrons_per_atom": 0.8, "centre_eV": null, "lower_mark_eV": null, "upper_mark_eV": -1.1}, "Mn 3d": {"electrons_per_atom": 5.2, "centre_eV": -2.94, "lower_mark_eV": -3.8, "upper_mark_eV": -0.7}, "Br 4p": {"electrons_per_atom": 5.5, "centre_eV": -1.67, "lower_mark_eV": -3.6, "upper_mark_eV": -0.5}}, "shares_within_0.3_eV_of_the_valence_band_top_percent": {"Br 4p": 73, "Mn 3d": 13, "Tl 6s": 12, "Tl 6p": 1, "the rest": 1}, "shares_within_0.3_eV_of_the_conduction_band_bottom_percent": {"Tl 6p": 73, "Br 4p": 7, "Mn 3d": 7, "Tl 6s": 1, "the rest": 13}, "shares_of_the_highest_filled_state_percent": {"Br 4p": 81, "Mn 3d": 17, "the rest": 1}, "shares_of_the_lowest_empty_state_percent": {"Tl 6p": 83, "Br 4p": 5, "the rest": 12}}, "structure": {"cell": {"a": 7.15, "b": 7.352, "c": 9.288, "beta": 109.24}, "sites": [["Tl", "2e", 0.2055, 0.25, 0.0438], ["Tl", "2e", 0.272, 0.25, 0.575], ["Mn", "2e", 0.7845, 0.25, 0.2081], ["Br", "2e", 0.5687, 0.25, 0.3696], ["Br", "2e", 0.6047, 0.25, 0.9272], ["Br", "4f", -0.0247, 0.0092, 0.7237]], "relaxed_in": "r²SCAN+U+rVV10 (U = 1.7 eV on Mn)", "starting_structure": "a calculated one from the Alexandria database"}, "ground_state": {"method": "r²SCAN+U+rVV10", "program": "our DFT code", "energy_above_hull_meV_per_atom": 49, "magnetic_order": "antiferromagnetic"}, "notes_on_the_results": {"notes": ["Part of Tl 6p lies far down, among the s bands, which pull its lower mark down to −14.0 eV, and can pull its centre too, which comes out at −4.02 eV, so neither is given as a value."]}, "run_times": {"this_property": ["Our DFT code, r²SCAN+U+rVV10 single point with density of states (14 atoms, 48 k-points, 448-point k-mesh for the density of states, spin-polarised): 1.7 min on 16 vCPUs (AMD EPYC)."]}}